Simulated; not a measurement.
{"series": "Ta(Cp)* → Ta* + (Cp)* (Cp is cyclopentadienyl, C5H5) on TaSi₂(10-12)", "what_changes": "the layer that covers the face", "about": "These values are gathered from the members' own records, and the series may have further members that aren't given here. A pair of members is compared in the methods that have both. The methods disagree on it if two put it in opposite orders, each by more than any stated margin, and it's otherwise too close to tell if one is within that margin. Signs are counted likewise. A percentage is null where the mean size is within the margin. Agreement between methods doesn't show that they're right.", "quantities": [{"quantity": "the top above the reactants, in eV", "methods_and_checks": ["Plane-wave PAW DFT. rev-vdW-DF2 made the structures and vibrations, from starts that learned potentials proposed, and r²SCAN+rVV10, optB88-vdW and RPBE are single points on those structures. optB88-vdW is close kin to rev-vdW-DF2, so their agreement shows little. RPBE has no dispersion, so it binds large fragments too weakly, to the slab and to each other. A star marks what is adsorbed. Energies are electronic, with no zero-point energy unless they say so. PET-MAD ran with D3 dispersion. A covered cell keeps its whole layer, and no barrier to getting through that is counted. Against 15 barriers of small molecules on Ru, Rh, Ir and NiAl, derived from measurements (three are those of functionals that match molecular beams, one of them RPBE), the mean absolute error was 0.41 eV (46% of the mean size) in rev-vdW-DF2, 0.50 (55%) in r²SCAN+rVV10, 0.35 (39%) in optB88-vdW and 0.16 (18%) in RPBE. On average rev-vdW-DF2 put the 7 from the gas 0.56 eV (77%) too low, the 5 splittings on the surface 0.29 eV (31%) too low and the 3 recombinations 0.28 eV (22%) too high. In rev-vdW-DF2, 29 differences between them of over 0.2 eV (0.87 on average) were 58% off, and 86% had the right sign. So rev-vdW-DF2 missed our pass mark (0.2 eV and 25%, with differences under 50% off and 85% right in sign). RPBE met it. Trends between faces are barely tested. No measured case had a halogen, a precursor or a large ligand, or was on Mo or a silicide. That check is of clean faces. Among spectators only two values were checked, water's binding among O on Ru and CO's barrier to burning among O on Rh (with 0.44 of a layer, against the measured 0.5), and the mean absolute error was 0.18 eV (20% of the mean size) in rev-vdW-DF2, 0.33 (37%) in r²SCAN+rVV10, 0.18 (21%) in optB88-vdW and 0.27 (30%) in RPBE. These are too few for a pass."], "members": [{"member": "none", "note": "The reactants are still whole on both sides of this saddle, so it only changes how they're bound. ", "rev-vdW-DF2": 2.32, "r²SCAN+rVV10": 2.45, "optB88-vdW": 2.25, "RPBE": 2.43}, {"member": "Si*, 24 in the cell, or 15.7 a nm²", "note": "Its own record lists doubts. ", "rev-vdW-DF2": 3.5, "r²SCAN+rVV10": 3.63, "optB88-vdW": 3.15, "RPBE": 3.55}], "agreement": {"margin": 0.05, "all methods but RPBE": {"on_each_member's_sign": {"agree": 2, "disagree": 0}, "on_each_pair's_order": {"agree": 1, "disagree": 0}}, "all methods": {"on_each_member's_sign": {"agree": 2, "disagree": 0}, "on_each_pair's_order": {"agree": 1, "disagree": 0}}, "r²SCAN+rVV10 against rev-vdW-DF2": {"on_each_member's_sign": {"agree": 2, "disagree": 0}, "on_each_pair's_order": {"agree": 1, "disagree": 0}, "mean_difference": 0.13, "mean_absolute_difference_as_percent_of_the_mean_size": 4.5, "mean_absolute_difference_in_changes_between_members_as_percent_of_their_mean_size": 0.0}, "optB88-vdW against rev-vdW-DF2": {"on_each_member's_sign": {"agree": 2, "disagree": 0}, "on_each_pair's_order": {"agree": 1, "disagree": 0}, "mean_difference": -0.21, "mean_absolute_difference_as_percent_of_the_mean_size": 7.2, "mean_absolute_difference_in_changes_between_members_as_percent_of_their_mean_size": 23.7}, "RPBE against rev-vdW-DF2": {"on_each_member's_sign": {"agree": 2, "disagree": 0}, "on_each_pair's_order": {"agree": 1, "disagree": 0}, "mean_difference": 0.08, "mean_absolute_difference_as_percent_of_the_mean_size": 2.7, "mean_absolute_difference_in_changes_between_members_as_percent_of_their_mean_size": 5.1}}}]}